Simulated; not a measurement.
{"formula": "NiAl2", "space_group": "I4/mcm", "property": "orbital make-up of the electronic states", "method": {"name": "r²SCAN, with Löwdin's projections of the states", "program": "our DFT code", "known_error": "In our tests on 61 crystals, our DFT code and VASP agreed within 0.05 eV on a centre and 1 point on a share nine times in ten, but another choice of orbitals often changes a share by 10 to 60% of itself, and typically moves a centre by 0.1 eV, or by 0.3 for an early metal's d and 0.7 for a metal's p."}, "notes": ["Our DFT code projects the states on free atoms' orbitals, made orthogonal by Löwdin's method, and our own script averages over energy, so counts and shares are approximate.", "A shell's centre is the mean energy of the middle 80% of its filled states, over all its element's atoms, and its marks are the means around their 10% and 90% points. Its count includes its share of the bonds, so a formally empty shell has one too.", "Energies are from the Fermi level, and states are counted down to −12 eV, or −17 for Al 3p. A shell may have gaps between its marks, so its centre is a mean and needn't be a level. Weight in a distant band can pull a mark far out, and the centre too.", "Densities of states are of both spins, and are converged to about 5%, except beside narrow peaks and in dips. Those at the Fermi level are averaged over about 0.1 eV, so beside a steep edge they take in its tail.", "The rest of the states lies in shells that aren't named, such as most elements' outer s, or in no orbital, as between the atoms. Most metals' empty p shells aren't projected on, so their neighbours' counts and shares take in part of that weight."], "caution": "The crystal's structure or ground state is in some doubt; see the notes after the results.", "values": {"filled_shells": {"Ni 3d": {"electrons_per_atom": 8.9, "centre_eV": -2.65, "lower_mark_eV": -4.2, "upper_mark_eV": -1.3}, "Al 3p": {"electrons_per_atom": 2.2, "centre_eV": -4.29, "lower_mark_eV": -8.6, "upper_mark_eV": -0.8}}, "states_at_the_fermi_level_per_eV_per_atom": 0.35, "mean_states_per_eV_per_atom_in_ranges_from_the_fermi_level": {"−1.5 to 0 eV": 0.48, "−0.3 to 0 eV": 0.38, "0 to 0.3 eV": 0.35, "0 to 1.5 eV": 0.35}, "shares_at_the_fermi_level_percent": {"Al 3p": 51, "Ni 3d": 30, "the rest": 19}, "states_at_the_fermi_level_per_eV_per_atom_of_its_element": {"Ni 3d": 0.32, "Al 3p": 0.26}}, "structure": {"cell": {"a": 5.802, "c": 4.843}, "sites": [["Ni", "4a", 0, 0, 0.25], ["Al", "8h", 0.1711, 0.6711, 0]], "relaxed_in": "r²SCAN", "starting_structure": "a calculated one from the Alexandria database"}, "ground_state": {"method": "r²SCAN", "program": "our DFT code", "energy_above_hull_meV_per_atom": 70, "magnetic_order": "none"}, "notes_on_the_results": {"notes": ["Within 1.5 eV of the Fermi level the density of states, per eV and atom and averaged over about 0.1 eV, is highest (1.34) at the lower end of that range. Within 1.5 eV of the Fermi level it is lowest (0.27) at +1.35 eV.", "The remaining notes are on the crystal's structure and ground state.", "The crystal's relaxation began in space group C2/c with 6 atoms in the primitive cell, and ended within 0.03 Å of the higher symmetry of space group I4/mcm.", "Another structure of this formula, one from Alexandria in space group I4/mmm, lies 10 meV per atom below the crystal."]}, "run_times": {"this_property": ["Our DFT code, r²SCAN single point with density of states (6 atoms, 10×10×10 k-mesh, 18×18×18 k-mesh for the density of states): 5 s on 16 vCPUs (AMD EPYC)."]}}